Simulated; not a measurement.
{"formula": "AgIn5S8", "space_group": "F-43m", "property": "doping limits", "method": {"name": "r²SCAN supercells of the charged native defects, at one k-point, corrected for their size, and set against HSE06's band edges", "program": "VASP 6.6.1, with our DFT code for the band edges and the permittivity, and pydefect 0.10.1 for the correction", "known_error": "Where two crystals' limits differed by 0.75 eV or more, the one with the lower value had reached the higher measured carrier density in 26 of 26 p-type pairs, mostly against three oxides, and 36 of 47 n-type ones, and in wide gaps the limits can be too hopeful by 0.7 eV or more."}, "notes": ["A limit is the Fermi level at which the first of these native defects costs nothing, and says nothing of whether a dopant dissolves or is shallow.", "The remaining notes are on the crystal's structure and ground state.", "r²SCAN puts Cu's and Ag's filled d levels too high, so such a compound's gap is typically 0.6 to 1.1 eV too narrow, and can close."], "caution": "The crystal's structure or ground state is in some doubt; see the notes after the results.", "values": {"host_band_gap_eV": 0.95, "p_type_limit_above_valence_band_eV": 0.84, "n_type_limit_below_conduction_band_eV": -0.7, "growth_for_these_limits": "the best for each doping"}, "structure": {"cell": {"a": 10.882}, "sites": [["Ag", "4a", 0, 0, 0], ["In", "4c", 0.25, 0.25, 0.25], ["In", "16e", 0.6309, 0.6309, 0.6309], ["S", "16e", 0.3839, 0.3839, 0.3839], ["S", "16e", 0.8676, 0.8676, 0.8676]], "relaxed_in": "r²SCAN", "starting_structure": "a calculated one from the Materials Project"}, "ground_state": {"method": "r²SCAN", "program": "our DFT code", "energy_above_hull_meV_per_atom": 0, "magnetic_order": "none"}, "notes_on_the_results": {"notes": ["The limits are from vacancies of Ag, In and S; interstitial Ag, In and S; the antisites S on Ag, S on In, Ag on S, In on S, In on Ag and Ag on In. Net charges are in brackets, with any spin. With its electrons paired, each is taken at its usual charges, or, if it has none, at growing charges of both signs, up to one that is too great for it, and beyond 4 only as far as its ions' full charges lead. Unpaired electrons are tried where one of those states has a level for them. A listed state needn't be the defect's stable one anywhere in the gap, and at a high charge may include carriers that the host traps beside it. The supercell has 56 atoms, and its images lie 10.9 Å apart. There, at one mean-value k-point, away from Γ, VASP relaxed 72 defect structures with PBEsol, and then, with r²SCAN, each defect's best at each charge that it held. A relaxation stops, often at its first step in the second functional, once it is predicted to gain under 4 meV more in the first or 8 meV in the second, and that gain is counted. One that runs out of steps may have up to 50 meV left. The size correction (after Kumagai and Oba) uses a static permittivity of 12.8, from our DFT code's perturbation theory with r²SCAN. That functional gives this crystal a direct gap of only 0.51 eV, so the permittivity is a rough one, from a coarse k-mesh that avoids the points of high symmetry.", "Aligned by the mean electrostatic potential, HSE06's valence-band top lies 0.45 eV below r²SCAN's, and its conduction-band bottom 0.08 eV above r²SCAN's, whose gap is 0.43 eV with the supercell's settings. The chemical potentials are bounded by the crystal's competing phases, calculated in our DFT code with r²SCAN at 0 K. Any lower form of its own formula is ignored.", "p-type limit: 0.84 eV, counted from the valence-band top into the gap. With the Fermi level there, In on Ag (2+) costs nothing. This is in the growth that favours p-type doping most, with chemical potentials, counted from the elements at 0 K, of −0.34 eV for Ag, −1.96 eV for In and 0.00 eV for S, in equilibrium with elemental S and solid AgInS₂ from the Materials Project.", "In that growth, with the Fermi level at the valence-band top, the formation energies, in the order in which the donors would pin it, are −1.67 eV for In on Ag (2+), −0.33 eV for the S vacancy (2+), −0.11 eV for S on Ag (3+), 0.09 eV for Ag on S (3+), 0.37 eV for interstitial In (3+), 0.16 eV for interstitial Ag (+), 0.68 eV for In on S (3+), 0.48 eV for S on Ag (2+, spin 1/2), 1.37 eV for interstitial In (2+, spin 1/2), 0.69 eV for S on Ag (+), 0.74 eV for S on In (+), 1.14 eV for the S vacancy (+, spin 1/2), 2.57 eV for In on S (2+, spin 1/2), 1.59 eV for Ag on S (+), 2.09 eV for interstitial In (+) and 3.49 eV for In on S (+). In on Ag (2+) has 4 S at 2.45 Å, where Ag had 4 S at 2.50 Å.", "n-type limit: −0.70 eV, counted from the conduction-band bottom into the gap, and so inside the band. Only with the Fermi level there would Ag on In (2−) cost nothing. This is in the growth that favours n-type doping most, with chemical potentials, counted from the elements at 0 K, of −0.05 eV for Ag, −0.38 eV for In and −1.03 eV for S, in equilibrium with solid In₂S₃ from the Materials Project and solid InS from the Materials Project.", "In that growth, with the Fermi level at the conduction-band bottom, the formation energies, in the order in which the acceptors would pin it, are 1.40 eV for Ag on In (2−), 2.72 eV for the In vacancy (3−), 0.98 eV for the Ag vacancy (−), 5.42 eV for In on S (3−), 4.17 eV for In on S (2−, spin 1/2), 4.43 eV for interstitial S (2−), 2.68 eV for Ag on S (−), 3.14 eV for In on S (−) and 3.31 eV for interstitial S (−, spin 1/2). Where a defect costs more at a greater charge, by these energies it never takes that charge with the Fermi level in the gap. Ag on In (2−) has 4 S at 2.56 to 2.62 Å, where In had 4 S at 2.52 Å.", "S on In (3+), S on In (2+), Ag on S (4+), In on S (5+) and In on S (4+) are left out, since each doesn't hold that charge here, and takes electrons from the valence band or from distant atoms. The S vacancy (2−), the S vacancy (−), Ag on S (3−) and Ag on S (2−) are left out, since each doesn't hold that charge here, and gives electrons to the conduction band or to distant atoms. Whether a defect holds a charge was tested only in PBEsol or r²SCAN, so a state that is left out might be held with the Fermi level between r²SCAN's band edge and HSE06's. The n-type limit lies beyond r²SCAN's own band edge, so such a state could pin the Fermi level sooner. A hole or an electron in a wide orbital that is made of a band's own states is taken to move with that band's edge from r²SCAN to HSE06. The formation energies above include that change, which is 0.08 eV for the S vacancy (+, spin 1/2), 0.08 eV for interstitial In (2+, spin 1/2), 0.45 eV for S on Ag (2+, spin 1/2), 0.15 eV for interstitial S (2−) and 0.08 eV for interstitial S (−, spin 1/2).", "The remaining notes are on the crystal's structure and ground state.", "Learned potentials relaxed some other structures of this formula and put them higher, and DFT didn't calculate them, so one may still be lower."]}, "run_times": {"this_property": ["Our DFT code, r²SCAN single point (14 atoms, 3×3×3 k-mesh): 5 s on 4 vCPUs (AMD EPYC 9R45).", "Our DFT code, HSE06 single point with band energies (14 atoms, 4×4×4 k-mesh, bands at 1 k-point): 77 s on 16 vCPUs (Intel Xeon).", "Our DFT code, HSE06 single point (14 atoms, 4×4×4 k-mesh): 43 s on 16 vCPUs (Intel Xeon).", "Our DFT code, r²SCAN single point with band energies (14 atoms, 4×4×4 k-mesh, bands at 4 k-points): 20 s on 4 vCPUs (Intel Xeon).", "Our DFT code, r²SCAN DFPT permittivity and Born charges with their ground state (14 atoms, 3×3×3 k-mesh): 5.4 min on 4 vCPUs (Intel Xeon).", "Our DFT code, r²SCAN DFPT Γ-point phonons with their ground state (14 atoms, 3×3×3 k-mesh): 10 min on 16 vCPUs (Intel Xeon).", "pydefect, finite-size charge corrections, 97 runs: 2 to 3 s each on 4 vCPUs, summing to 3.4 min.", "Its runs, timed or not, include those on the perfect crystal, and any on an element, but not those behind its hull of competing phases."]}}